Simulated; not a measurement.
{"material": "amorphous Hf₅₅Sr₄₅ oxide", "family": "amorphous high-κ oxides", "design": {"base": "Hf", "second": "Sr", "second_percent": 45, "third": null, "third_percent": 0, "fourth": null, "fourth_percent": 0, "nitrogen": 0}, "nominal_atomic_percent": {"Hf": 21.57, "O": 60.78, "Sr": 17.65}, "method": "One cell of this glass, which learned potentials quenched from the melt and DFT then relaxed. One cell's values scatter about the glass's. Springs kept the hot anions from pairing. So fast a quench leaves more disorder than a real glass has, and the composition may really crystallise or unmix. VASP then calculated the cells in r²SCAN+rVV10 at one k-point, without spin. A cell counts as relaxed if no force is over 0.15 eV/Å. A learned potential proposes how the ions follow a strain or a field, and directions in which it slides are pinned. That can leave one cell's modulus a fifth too high. The moduli are Voigt's averages, an upper bound. Neighbours are counted within 1.32 times the cation's usual distance to its three nearest anions, and their means are over the cations. The mean bond length averages each kind of bond's median. The formation energy is from the elements' crystals and molecules, whose runs had their own cutoff and k-meshes, with no correction. The electrons' responses are plain r²SCAN's. The spectrum is of independent electrons on a finer mesh, with the empty bands raised by HSE06's shift. Tauc's line is fitted where α is 30,000 to 200,000 per cm, and no gap is given where it ends well below the cells' lowest transitions. The index is at 633 nm, from ε∞ in a finite field, with that spectrum's dispersion.", "check_against_measurements": {"summary": "Against measurements on dense films and bulk glasses of oxides and oxynitrides, this method's mean error, and its root-mean-square error in a change, were: density 1% low and 5% (45 cases); Young's modulus 18% low and 21% (29 cases); index 1% high and 3% (34 cases); dielectric constant κ 3% low and 37% (76 cases); Tauc gap 13% low and 23% (31 cases, and 1 with no value). Over amorphous materials of all sorts, they were 1% high and 2% for 50 bond lengths, and 1% high and 13% for 53 coordination numbers. No formation energy or thermal conductivity was compared.", "properties": {"density": {"bar": "met", "least_change_taken_as_resolved": "12%"}, "Young's modulus": {"bar": "missed, with an error in a change of 21% (23% among films), against a bar of 11% and 64% for predicting no change", "least_change_taken_as_resolved": "26%"}, "refractive index": {"bar": "missed, with an error in a change of 4.1% among films, against a bar of 3.5% and 19% for predicting no change", "least_change_taken_as_resolved": "7%"}, "dielectric constant κ": {"bar": "missed, with an error in a change of 37% (45% among films), against a bar of 15% and 90% for predicting no change", "least_change_taken_as_resolved": "57%"}, "Tauc gap": {"bar": "missed, with an error in a change of 23%, against a bar of 9% and 39% for predicting no change", "least_change_taken_as_resolved": "26%"}, "mean bond length": {"bar": "missed, with an error in a change of 2.7% among films, against a bar of 2% and 22% for predicting no change", "least_change_taken_as_resolved": "4%"}, "mean coordination number": {"bar": "missed, with an error in a change of 13% (15% among films), against a bar of 10% and 69% for predicting no change", "least_change_taken_as_resolved": "17%"}}}, "atoms_in_the_cell": {"Hf": 22, "O": 62, "Sr": 18}, "density_g_per_cm3": 6.823, "youngs_modulus_gpa": 76.008, "mean_coordination": 6.075, "mean_bond_length_angstrom": 2.302, "formation_energy_ev_per_atom": -3.535, "static_dielectric_constant": 13.661, "refractive_index": 1.887, "tauc_gap_ev": 5.279, "bulk_modulus_gpa": 68.167, "shear_modulus_gpa": 28.919, "electronic_dielectric_constant": 3.465, "hse06_gap_between_levels_at_gamma_ev": 4.896, "failures": [], "structure_from_the_learned_potential": {"cubic_cell_side_angstrom": 11.673, "positions_angstrom": {"Hf": [[5.815, 4.424, 8.382], [10.941, 6.304, 5.024], [10.949, 1.107, 1.351], [1.951, 7.942, 5.048], [3.545, 9.534, 7.769], [5.756, 0.748, 9.099], [4.515, 6.41, 6.078], [11.037, 1.243, 8.272], [0.072, 7.044, 11.511], [11.213, 10.567, 6.272], [2.476, 1.029, 8.267], [8.035, 1.469, 6.881], [6.301, 2.989, 1.991], [9.586, 4.287, 7.75], [8.615, 8.575, 4.9], [5.972, 0.068, 0.588], [2.826, 1.675, 2.237], [6.117, 5.645, 0.246], [4.172, 2.808, 11.16], [6.255, 10.404, 6.351], [6.901, 7.462, 7.702], [8.796, 6.533, 10.547]], "O": [[9.676, 0.505, 6.292], [1.21, 0.562, 1.733], [10.071, 11.11, 0.982], [4.486, 6.72, 0.089], [4.382, 9.978, 5.749], [10.725, 10.902, 8.353], [10.357, 8.741, 5.972], [4.775, 4.479, 6.49], [0.002, 11.301, 4.523], [3.485, 8.833, 9.635], [7.335, 7.202, 0.305], [4.694, 1.683, 1.272], [0.948, 6.389, 6.165], [9.018, 6.716, 4.256], [7.638, 7.842, 9.48], [0.704, 5.455, 0.897], [2.455, 2.926, 0.46], [7.24, 11.55, 7.958], [6.787, 0.638, 5.511], [2.486, 3.152, 3.471], [6.324, 7.054, 5.666], [6.09, 1.979, 10.774], [11.255, 4.53, 4.308], [4.314, 10.62, 0.644], [8.725, 3.231, 6.162], [9.439, 9.525, 3.432], [9.882, 6.539, 0.593], [0.377, 7.512, 3.852], [3.764, 1.254, 9.887], [6.52, 11.053, 10.432], [10.6, 2.65, 0.167], [0.855, 8.7, 0.453], [10.066, 5.97, 6.888], [3.308, 6.386, 4.475], [7.904, 9.041, 6.861], [9.147, 2.063, 8.654], [7.341, 1.381, 1.541], [3.844, 0.592, 3.553], [6.945, 9.754, 4.563], [9.632, 4.846, 9.731], [6.312, 2.438, 7.947], [7.571, 4.353, 1.251], [4.889, 4.188, 1.041], [5.19, 6.402, 8.163], [3.189, 7.66, 6.921], [2.879, 2.137, 6.701], [0.907, 1.623, 9.467], [7.525, 5.315, 7.624], [4.5, 11.613, 7.733], [10.214, 7.88, 10.104], [0.904, 6.292, 9.858], [6.85, 5.014, 10.204], [6.233, 3.374, 3.848], [10.052, 1.873, 2.877], [2.164, 10.788, 8.556], [4.221, 4.167, 9.68], [0.697, 0.699, 6.87], [11.276, 3.242, 7.449], [2.454, 9.323, 3.728], [5.604, 9.072, 7.926], [6.852, 10.34, 1.639], [1.318, 9.436, 6.404]], "Sr": [[2.768, 5.248, 2.076], [8.262, 0.014, 3.352], [4.743, 9.904, 3.16], [5.532, 8.801, 10.892], [11.616, 7.634, 8.04], [8.7, 10.038, 9.189], [3.248, 6.489, 9.672], [10.272, 4.524, 1.976], [1.848, 4.145, 5.75], [2.38, 11.397, 5.158], [4.843, 2.133, 5.358], [2.23, 10.428, 11.054], [8.813, 8.967, 1.252], [7.517, 4.976, 5.044], [8.381, 2.892, 10.887], [11.0, 2.121, 4.994], [0.257, 9.706, 2.653], [0.609, 3.83, 10.602]]}}, "structure_relaxed_by_dft": {"cubic_cell_side_angstrom": 11.65, "positions_angstrom": {"Hf": [[5.803, 4.423, 8.364], [10.915, 6.302, 5.018], [10.933, 1.101, 1.34], [1.959, 7.916, 5.037], [3.527, 9.516, 7.746], [5.735, 0.751, 9.072], [4.521, 6.402, 6.071], [11.006, 1.243, 8.24], [0.053, 7.036, 11.481], [11.206, 10.534, 6.28], [2.458, 1.023, 8.236], [8.02, 1.471, 6.875], [6.273, 2.985, 1.996], [9.558, 4.28, 7.743], [8.589, 8.555, 4.885], [5.97, 0.077, 0.577], [2.816, 1.67, 2.216], [6.099, 5.633, 0.265], [4.16, 2.797, 11.131], [6.239, 10.387, 6.344], [6.897, 7.458, 7.688], [8.762, 6.508, 10.543]], "O": [[9.69, 0.52, 6.321], [1.205, 0.539, 1.735], [10.026, 11.104, 0.937], [4.454, 6.705, 0.123], [4.367, 9.942, 5.735], [10.714, 10.863, 8.343], [10.349, 8.707, 5.939], [4.79, 4.47, 6.475], [11.637, 11.28, 4.519], [3.485, 8.815, 9.62], [7.305, 7.198, 0.316], [4.687, 1.679, 1.265], [0.945, 6.385, 6.155], [9.001, 6.695, 4.24], [7.623, 7.828, 9.472], [0.685, 5.437, 0.881], [2.44, 2.906, 0.457], [7.226, 11.525, 7.943], [6.792, 0.635, 5.496], [2.452, 3.136, 3.456], [6.334, 7.047, 5.65], [6.071, 1.973, 10.748], [11.234, 4.523, 4.302], [4.306, 10.615, 0.63], [8.703, 3.229, 6.145], [9.422, 9.503, 3.414], [9.847, 6.532, 0.607], [0.391, 7.481, 3.828], [3.756, 1.254, 9.851], [6.509, 11.028, 10.402], [10.586, 2.654, 0.174], [0.839, 8.685, 0.455], [10.052, 5.963, 6.889], [3.311, 6.362, 4.468], [7.91, 9.031, 6.855], [9.123, 2.069, 8.649], [7.338, 1.393, 1.525], [3.852, 0.593, 3.533], [6.926, 9.732, 4.554], [9.613, 4.824, 9.729], [6.304, 2.437, 7.93], [7.543, 4.364, 1.269], [4.866, 4.175, 1.039], [5.185, 6.397, 8.146], [3.18, 7.635, 6.907], [2.868, 2.155, 6.68], [0.902, 1.617, 9.444], [7.523, 5.304, 7.624], [4.485, 11.59, 7.688], [10.193, 7.853, 10.091], [0.898, 6.282, 9.833], [6.836, 5.003, 10.193], [6.208, 3.359, 3.856], [10.043, 1.862, 2.876], [2.156, 10.758, 8.549], [4.205, 4.166, 9.658], [0.721, 0.677, 6.865], [11.253, 3.231, 7.431], [2.451, 9.304, 3.714], [5.598, 9.057, 7.907], [6.843, 10.32, 1.636], [1.334, 9.414, 6.394]], "Sr": [[2.743, 5.266, 2.067], [8.251, 0.018, 3.348], [4.737, 9.879, 3.142], [5.518, 8.786, 10.881], [11.598, 7.627, 8.027], [8.681, 10.023, 9.188], [3.239, 6.484, 9.666], [10.252, 4.516, 1.987], [1.872, 4.149, 5.697], [2.37, 11.376, 5.123], [4.84, 2.117, 5.368], [2.214, 10.41, 11.034], [8.805, 8.961, 1.235], [7.503, 4.957, 5.023], [8.365, 2.874, 10.884], [11.002, 2.116, 4.986], [0.257, 9.679, 2.66], [0.601, 3.829, 10.564]]}}, "run_times": ["melt and quench on the learned potential PET-MAD-S 1.6 (with VASP's single points, to correct its pressure), 6 runs (102 atoms): 7,573 to 14,266 s each on 4 vCPUs (AMD EPYC).", "r²SCAN+rVV10 relaxation in VASP, 6 runs (102 atoms): 476 to 3,308 s each on 16 vCPUs (AMD EPYC, Intel Xeon).", "r²SCAN response to a field in VASP, 4 runs (102 atoms): 939 to 2,417 s each on 16 vCPUs (AMD EPYC, Intel Xeon).", "r²SCAN+rVV10 force constants in VASP, 4 runs (102 atoms): 821 to 1,479 s each on 16 vCPUs (AMD EPYC).", "r²SCAN+rVV10 elastic constants in VASP, 6 runs (102 atoms): 1,152 to 2,252 s each on 16 vCPUs (AMD EPYC).", "HSE06 levels in VASP, 4 runs (102 atoms): 318 to 420 s each on 16 vCPUs (AMD EPYC).", "r²SCAN optical spectrum in VASP, 4 runs (102 atoms): 545 to 1,596 s each on 16 vCPUs (AMD EPYC, Intel Xeon)."]}